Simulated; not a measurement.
{"subject": "A step of wet etching: the Si–C bond of Si(OH)₃–C₂H₅, attacked in water by F⁻, with 3 further water molecules", "context": "The cluster is a free molecule that stands for one site of a low-k film, as made or after a plasma, with no lattice to hold it. The etchant is met in ammonium fluoride and buffered HF. Clusters and etchants are crossed systematically, so this needn't be a workable etch, and one step's rate isn't a film's etch rate.", "cluster_smiles": "C[CH2:2][Si:1](O)(O)O", "etchant_smiles": "[F-:3]", "numbered_atoms": "1 is the centre, 2 leaves it, and 3 or an atom like it attacks. Protons on N, O, S and halogens are free to move, so the names are of the starting forms.", "total_charge": -1, "method": {"search": "A learned potential (OrbMol-v2), with a correction for the solvent that we fitted to DFT, searched at random for the complexes, intermediates and saddles, with protons passing directly or by way of the other molecules. It kept only paths on which the named etchant breaks the named bond, though a water may bind the centre too, and which leave the cluster's other bonds whole. So an attack by another of the molecules, on another bond or on a capping group may be faster. Most of that search ran on a quicker network that we taught to copy the potential, which then refined the lowest. All structures are closed shells, so no path by way of radicals, or of the solid's own electrons and holes, was searched.", "structures_and_vibrations": "B3LYP-D4 in PySCF, in a C-PCM continuum of water with SMD's radii (but at least 2 Å for metals), then converged the lowest candidates, followed each saddle downhill to both its ends by relaxations in short steps, and gave the vibrations, by differences of its forces. Its basis is def2-SVP on H to F, and def2-TZVP on heavier atoms without the main groups' f functions, with diffuse functions on N, chalcogens and halogens. Every structure, vibration and energy here is from DFT or beyond. ", "energies": "Final energies are single points by PySCF, in the def2-TZVPD basis with density fitting, in SMD's continuum of water at 25 °C, with SMD18's radii for Br and I and at least 2 Å for each metal. Elements past Kr have def2's scalar-relativistic core potentials, and there is no other relativity, no spin–orbit coupling and no counterpoise correction. The second continuum is C-PCM, with 1.2 times the van der Waals radii (1.32 Å for H, and at least 2.4 Å for metals) and no surface tensions. The values in a vacuum are on the same structures. There most ions with two or more negative charges don't bind their last electrons, which only the basis holds in. CCSD(T) is a composite estimate of its basis limit in a vacuum, with ωB97M-V's solvation energy added: Hartree–Fock in quadruple zeta, MP2's correlation extrapolated from triple and quadruple zeta (both by PySCF), and Psi4's DLPNO-CCSD(T) less its local MP2 in triple zeta, with its normal cut-offs, but for a tight one on pairs and looser ones on triples. The bases are jun-cc-pV(n+d)Z for H, B to F and Al to Cl, cc-pwCVnZ for the d block, and aug-cc-pwCVnZ less its highest diffuse shell for the heavier p block, with core potentials from Cu on. The d block's outer cores and the heavier p block's d shells are correlated, and other cores are frozen. On 14 small reactions of ours, the local approximation was 0.014 eV (0.6% of their mean size) from canonical CCSD(T) on average, and at most 0.04 eV (3%), and bound every complex a little too weakly.", "charges_and_bond_orders": "Charges, Wiberg's bond orders (both in intrinsic atomic orbitals) and frontier levels are ωB97M-V's in SMD. Atoms are numbered by their lines in that point's own structure, and angles are in degrees.", "free_energies": "A free energy adds to each method's energy the zero-point and thermal terms of a rigid rotor and harmonic oscillator, with Grimme's free-rotor entropy for soft modes, at 1 mol/L. Each state is the lowest arrangement that was found for it, with no symmetry number or entropy of conformers, so values are for one bond. Changes of conformer and of hydrogen bonds, the moves of protons away from an intermediate's centre or within the reactants' and products' complexes, and a metal's uptake of water are all taken to be fast.", "barriers_and_rates": "The barrier is the largest rise in free energy along the path, from the separate reactants, their complex, or any intermediate that is reached before that rise's top. B3LYP-D4, with estimated thermal terms, judges which minima off the path are so reached. But where such a minimum seemed deep enough to raise the barrier, and its way in lay within about 30 kJ/mol of that top, ωB97M-V at 25 °C settles it for all methods. Every method's barrier is along the path that is lowest by ωB97M-V, which needn't be its own lowest. Rates are Eyring's, with no tunnelling or recrossing. The continuum is that of pure water at 25 °C at every temperature, which is a rough stand-in for a hot or concentrated bath, and its own entropy is counted in the energy. Bringing molecules together costs a gas's entropy here, so a barrier from the separate reactants probably grows too fast with temperature, by roughly 15 kJ/mol in 100 K, and these rates give no reliable activation energy."}, "known_errors": "These calculations missed their check against measurements, in every method. On 31 measured rates of molecules in water, ωB97M-V's barriers are 13 kJ/mol (17%) off on average, which is over a hundredfold in rate. It orders 49 of 53 clearly different pairs of molecules' rates rightly, but its differences are about as far off as the measured ones are large. Against 19 etch rates of Si, Ge and their compounds, each taken as one site's barrier, it's 27 kJ/mol (30%) off, and orders only 16 of 21 clear pairs rightly, so it doesn't predict selectivities. Its 22 activation energies are 30 kJ/mol (51%) too low on average. No molecule tested an oxidation, fluoride's attack on Si, or any bond of Si or Ge but Si–O, and nothing tested HfO₂, ZrO₂, a low-k film or any III–V compound but AlN. In our own tests, three new searches in place of the one, with an earlier and less thorough way of following them up, moved 102 barriers by 4 kJ/mol (6%) on average, 13 of them by over 10, and by at most 26. Converging and vibrating the structures again in a triple-zeta basis on every atom moved 21 smaller cases' barriers by 1.2 kJ/mol (1.4%) on average, and by at most 4. The forces leave out the grid's response. Adding it, on a finer grid, moved 34 structures' free energies by 0.3 kJ/mol on average (0.4% of a typical barrier), and by at most 3.", "separate_reactants": {"about": "The zero of every level is the cluster alone at 1 mol/L, and the etchant together with its waters at 1 mol/L, each in the continuum.", "cluster": {"centre": "Si3", "centre's_charge": 1.85, "centre's_neighbours": [{"atoms": "Si3–C2", "group": "CH₂(C), which leaves", "length_ang": 1.85, "bond_order": 0.78, "charge": -0.76}, {"atoms": "Si3–O4", "group": "OH", "length_ang": 1.651, "bond_order": 0.74, "charge": -0.92, "hydrogen_bonds_accepted": 0, "angle_from_the_leaving_atom": 114}, {"atoms": "Si3–O5", "group": "OH", "length_ang": 1.651, "bond_order": 0.75, "charge": -0.92, "hydrogen_bonds_accepted": 0, "angle_from_the_leaving_atom": 107}, {"atoms": "Si3–O6", "group": "OH", "length_ang": 1.65, "bond_order": 0.74, "charge": -0.91, "hydrogen_bonds_accepted": 0, "angle_from_the_leaving_atom": 114}], "highest_filled_eV": -10.55, "lowest_empty_eV": 0.738}, "etchant_with_its_waters": {"molecules": "F⁻ + 3 H₂O", "highest_filled_eV": -11.043, "imaginary_modes_counted_as_real_per_cm": ["44i"]}}, "mechanism": "associative: the centre takes a new group, and the bond breaks afterwards", "lowest_path_found": [{"point": "the reactants' complex", "molecules": "SiC₂H₈O₃ + F⁻ + 3 H₂O", "free_energy_at_25_C_kJ_per_mol": {"ωB97M-V": 18.0, "PBE0-D3(BJ)": 14.4, "r²SCAN-D4": 8.8, "LC-ωPBE-D3(BJ)": 24.2, "CCSD(T)": 21.8, "ωB97M-V in C-PCM": 9.2}, "energy_without_thermal_terms_by_ωB97M-V_kJ_per_mol": -60.9, "centre": "Si3", "centre's_charge": 1.8, "centre's_neighbours": [{"atoms": "Si3–C2", "group": "CH₂(C), which leaves", "length_ang": 1.851, "bond_order": 0.8, "charge": -0.73}, {"atoms": "Si3–O4", "group": "OH", "length_ang": 1.646, "bond_order": 0.77, "charge": -0.96, "hydrogen_bonds_accepted": 0, "angle_from_the_leaving_atom": 109}, {"atoms": "Si3–O5", "group": "OH", "length_ang": 1.653, "bond_order": 0.75, "charge": -0.95, "hydrogen_bonds_accepted": 0, "angle_from_the_leaving_atom": 108}, {"atoms": "Si3–O6", "group": "OH", "length_ang": 1.656, "bond_order": 0.74, "charge": -0.95, "hydrogen_bonds_accepted": 0, "angle_from_the_leaving_atom": 109}]}, {"point": "saddle 1", "what": "Between the two ends of its descents, Si3–F7 forms.", "unstable_mode_per_cm": "163i", "that_mode_mostly_changes": ["Si3–F7"], "free_energy_at_25_C_kJ_per_mol": {"ωB97M-V": 56.5, "PBE0-D3(BJ)": 62.5, "r²SCAN-D4": 56.3, "LC-ωPBE-D3(BJ)": 64.8, "CCSD(T)": 60.6, "ωB97M-V in C-PCM": 54.3}, "energy_without_thermal_terms_by_ωB97M-V_kJ_per_mol": -15.8, "centre": "Si3", "centre's_charge": 1.81, "centre's_neighbours": [{"atoms": "Si3–C2", "group": "CH₂(C), which leaves", "length_ang": 1.864, "bond_order": 0.76, "charge": -0.73}, {"atoms": "Si3–O4", "group": "OH", "length_ang": 1.674, "bond_order": 0.7, "charge": -0.89, "hydrogen_bonds_accepted": 1, "angle_from_the_leaving_atom": 117}, {"atoms": "Si3–O5", "group": "OH", "length_ang": 1.666, "bond_order": 0.73, "charge": -0.92, "hydrogen_bonds_accepted": 0, "angle_from_the_leaving_atom": 120}, {"atoms": "Si3–O6", "group": "OH", "length_ang": 1.702, "bond_order": 0.64, "charge": -0.9, "hydrogen_bonds_accepted": 1, "angle_from_the_leaving_atom": 100}, {"atoms": "Si3–F7", "group": "F", "length_ang": 2.242, "bond_order": 0.2, "charge": -0.72, "hydrogen_bonds_accepted": 1, "angle_from_the_leaving_atom": 86}]}, {"point": "intermediate 1", "what": "an adduct", "molecules": "SiC₂H₈O₃F⁻ + 3 H₂O", "free_energy_at_25_C_kJ_per_mol": {"ωB97M-V": 51.8, "PBE0-D3(BJ)": 57.0, "r²SCAN-D4": 48.8, "LC-ωPBE-D3(BJ)": 62.0, "CCSD(T)": 52.4, "ωB97M-V in C-PCM": 43.7}, "energy_without_thermal_terms_by_ωB97M-V_kJ_per_mol": -30.0, "centre": "Si3", "centre's_charge": 1.81, "centre's_neighbours": [{"atoms": "Si3–C2", "group": "CH₂(C), which leaves", "length_ang": 1.886, "bond_order": 0.74, "charge": -0.72}, {"atoms": "Si3–O4", "group": "OH", "length_ang": 1.772, "bond_order": 0.54, "charge": -0.91, "hydrogen_bonds_accepted": 1, "angle_from_the_leaving_atom": 96}, {"atoms": "Si3–O5", "group": "OH", "length_ang": 1.703, "bond_order": 0.67, "charge": -0.89, "hydrogen_bonds_accepted": 1, "angle_from_the_leaving_atom": 118}, {"atoms": "Si3–O6", "group": "OH", "length_ang": 1.703, "bond_order": 0.67, "charge": -0.88, "hydrogen_bonds_accepted": 1, "angle_from_the_leaving_atom": 121}, {"atoms": "Si3–F7", "group": "F", "length_ang": 1.802, "bond_order": 0.43, "charge": -0.69, "hydrogen_bonds_accepted": 0, "angle_from_the_leaving_atom": 91}]}, {"point": "saddle 2", "what": "Between the two ends of its descents, Si3–C2 breaks and H18 moves from O6 to C2.", "unstable_mode_per_cm": "1293i", "that_mode_mostly_changes": ["C2–H18", "O6–H18"], "free_energy_at_25_C_kJ_per_mol": {"ωB97M-V": 171.1, "PBE0-D3(BJ)": 167.7, "r²SCAN-D4": 154.0, "LC-ωPBE-D3(BJ)": 184.8, "CCSD(T)": 172.4, "ωB97M-V in C-PCM": 166.8}, "energy_without_thermal_terms_by_ωB97M-V_kJ_per_mol": 105.3, "centre": "Si3", "centre's_charge": 1.91, "centre's_neighbours": [{"atoms": "Si3–C2", "group": "CH₂(C), which leaves", "length_ang": 2.467, "bond_order": 0.24, "charge": -0.76}, {"atoms": "Si3–O4", "group": "OH", "length_ang": 1.667, "bond_order": 0.69, "charge": -0.88, "hydrogen_bonds_accepted": 1, "angle_from_the_leaving_atom": 87}, {"atoms": "Si3–O5", "group": "OH", "length_ang": 1.656, "bond_order": 0.73, "charge": -0.91, "hydrogen_bonds_accepted": 0, "angle_from_the_leaving_atom": 88}, {"atoms": "Si3–O6", "group": "OH", "length_ang": 1.644, "bond_order": 0.74, "charge": -1.0, "hydrogen_bonds_accepted": 1, "angle_from_the_leaving_atom": 77}, {"atoms": "Si3–F7", "group": "F", "length_ang": 1.667, "bond_order": 0.54, "charge": -0.6, "hydrogen_bonds_accepted": 1, "angle_from_the_leaving_atom": 176}], "other_changing_bonds": [{"atoms": "C2–H18", "length_ang": 1.541, "bond_order": 0.31}, {"atoms": "O6–H18", "length_ang": 1.146, "bond_order": 0.48}]}, {"point": "the products' complex", "molecules": "SiH₂O₃F⁻ + C₂H₆ + 3 H₂O", "free_energy_at_25_C_kJ_per_mol": {"ωB97M-V": -65.8, "PBE0-D3(BJ)": -62.5, "r²SCAN-D4": -76.5, "LC-ωPBE-D3(BJ)": -55.4, "CCSD(T)": -68.8, "ωB97M-V in C-PCM": -66.1}, "energy_without_thermal_terms_by_ωB97M-V_kJ_per_mol": -131.1, "centre": "Si3", "centre's_charge": 1.92, "centre's_neighbours": [{"atoms": "Si3–C2", "group": "CH₃(C), which leaves", "length_ang": 3.963, "bond_order": 0, "charge": -0.47}, {"atoms": "Si3–O4", "group": "OH", "length_ang": 1.658, "bond_order": 0.7, "charge": -0.93, "hydrogen_bonds_accepted": 0}, {"atoms": "Si3–O5", "group": "OH", "length_ang": 1.64, "bond_order": 0.74, "charge": -0.95, "hydrogen_bonds_accepted": 0}, {"atoms": "Si3–O6", "group": "O", "length_ang": 1.576, "bond_order": 0.99, "charge": -1.09, "hydrogen_bonds_accepted": 2}, {"atoms": "Si3–F7", "group": "F", "length_ang": 1.632, "bond_order": 0.58, "charge": -0.61, "hydrogen_bonds_accepted": 0}], "imaginary_modes_counted_as_real_per_cm": ["42i"]}], "barrier": {"at_25_C_kJ_per_mol": {"ωB97M-V": 171.1, "PBE0-D3(BJ)": 167.7, "r²SCAN-D4": 154.0, "LC-ωPBE-D3(BJ)": 184.8, "CCSD(T)": 172.4, "ωB97M-V in C-PCM": 166.8}, "range_over_the_methods_kJ_per_mol": 30.8, "that_range_as_percent_of_ωB97M-V's_barrier": 18, "by_ωB97M-V_it_runs": "from the separate reactants to saddle 2", "its_parts_by_ωB97M-V_kJ_per_mol": {"energy_in_a_vacuum": 18.6, "the_continuum": 86.7, "zero_point_energy": 5.6, "thermal_enthalpy": -5.1, "minus_T_times_entropy": 65.3}, "the_same_rise_by_the_structures'_B3LYP-D4_kJ_per_mol": 195.6}, "rates": [{"celsius": 25, "barrier_by_ωB97M-V_kJ_per_mol": 171.1, "log10_of_the_rate_per_second_with_1_mol_per_L_of_etchant": {"ωB97M-V": -17.2, "PBE0-D3(BJ)": -16.6, "r²SCAN-D4": -14.2, "LC-ωPBE-D3(BJ)": -19.6, "CCSD(T)": -17.4, "ωB97M-V in C-PCM": -16.4}, "log10_of_the_dilute_rate_constant_from_the_separate_reactants_by_ωB97M-V_L_per_mol_s": -17.2}, {"celsius": 80, "barrier_by_ωB97M-V_kJ_per_mol": 182.6, "log10_of_the_rate_per_second_with_1_mol_per_L_of_etchant": {"ωB97M-V": -14.1, "PBE0-D3(BJ)": -13.7, "r²SCAN-D4": -11.6, "LC-ωPBE-D3(BJ)": -16.2, "CCSD(T)": -14.3, "ωB97M-V in C-PCM": -13.5}}], "net_reaction": {"about": "That bond's reaction with the neutral reagent, between separate molecules in the continuum with no explicit water, each at 1 mol/L but for water, which is pure. Against eight measured equilibria, ωB97M-V's net reactions are 28 kJ/mol (109%) too favourable for the four in which HF replaces a borate's OH, and 6 (47%) off on average for the rest. Against the NBS tables (Wagman et al., J. Phys. Chem. Ref. Data 11, Suppl. 2, 1982), ωB97M-V in SMD hydrates a lone HF 14 kJ/mol (43%) too weakly, and a water 4 kJ/mol (16%) too strongly, which by itself makes the side with HF too high.", "smiles": "CC[Si](O)(O)O + F >> CC + O[Si](O)(O)F", "free_energy_at_25_C_kJ_per_mol": {"ωB97M-V": -141.0, "PBE0-D3(BJ)": -134.4, "r²SCAN-D4": -147.9, "LC-ωPBE-D3(BJ)": -134.8, "CCSD(T)": -142.8, "ωB97M-V in C-PCM": -145.0}, "energy_without_thermal_terms_by_ωB97M-V_kJ_per_mol": -136.1}, "other_saddles_or_held_points": {"about": "These are the structures' own B3LYP-D4 energies, with no thermal terms, above the reactants' complex. None is on the paths above.", "list": [{"between": ["the products' complex", "an intermediate with the bond broken and nothing in its place"], "is_a_saddle": false, "energy_kJ_per_mol": 145.5, "changing_bonds_ang": ["Si–F 3.28"]}, {"between": ["the products' complex", "an intermediate with the bond broken and nothing in its place"], "is_a_saddle": false, "energy_kJ_per_mol": 147.3, "changing_bonds_ang": ["Si–F 3.28"]}, {"between": ["the reactants' complex", "an intermediate with the bond broken and nothing in its place"], "is_a_saddle": true, "energy_kJ_per_mol": 200.3, "changing_bonds_ang": ["C–Si 2.07", "C–H 1.30", "O–H 1.39"]}, {"between": ["the reactants' complex", "an intermediate with the bond broken and nothing in its place"], "is_a_saddle": true, "energy_kJ_per_mol": 210.6, "changing_bonds_ang": ["C–Si 2.07", "C–H 1.30", "O–H 1.02", "F–H 1.47", "O–H 1.02", "O–H 1.40"]}]}, "starts_in_the_search": 8072, "series": ["Si(OH)₃ bound to an organic group, in which what changes is the group that leaves", "Si(OH)₃–C₂H₅ with each etchant"], "structures_ang": {"the separate cluster": ["C 0.640 1.720 -0.359", "C -0.434 0.664 -0.672", "Si -0.291 -0.899 0.307", "O -0.434 -0.674 1.936", "O 1.170 -1.565 -0.078", "O -1.525 -1.962 0.047", "H 0.486 2.636 -0.952", "H 0.624 2.011 0.705", "H 1.652 1.346 -0.582", "H -1.442 1.075 -0.488", "H -0.408 0.397 -1.744", "H 0.178 -0.059 2.366", "H 1.438 -2.386 0.362", "H -1.655 -2.305 -0.849"], "the reactants' complex": ["C -3.106 -0.139 -2.065", "C -2.248 0.978 -1.450", "Si -0.824 0.398 -0.420", "O 0.000 1.707 0.143", "O 0.150 -0.549 -1.362", "O -1.398 -0.495 0.850", "F 1.728 1.263 2.001", "O 3.668 0.469 0.475", "O 0.769 -1.078 2.434", "O 2.120 -1.799 0.068", "H -3.937 0.272 -2.661", "H -2.511 -0.785 -2.730", "H -3.546 -0.785 -1.288", "H -1.842 1.629 -2.246", "H -2.871 1.635 -0.818", "H 0.677 1.569 0.870", "H 0.878 -1.041 -0.900", "H -0.726 -0.788 1.511", "H 2.949 0.839 1.064", "H 3.678 1.044 -0.305", "H 0.769 -1.348 3.364", "H 2.765 -1.053 0.128", "H 1.178 -0.163 2.396", "H 1.680 -1.777 0.944"], "saddle 1": ["C 1.239 -0.426 -1.890", "C 0.103 0.046 -0.968", "Si 0.374 -0.353 0.832", "O -0.963 -0.273 1.837", "O 1.569 -1.425 1.275", "O 1.154 1.075 1.331", "F -0.614 -2.316 0.385", "O -1.029 -3.320 -1.954", "O -0.023 3.496 0.883", "O -2.403 2.144 1.604", "H 1.360 -1.521 -1.854", "H 1.050 -0.148 -2.940", "H 2.206 0.017 -1.601", "H -0.003 1.143 -1.044", "H -0.856 -0.382 -1.297", "H -1.508 -1.067 1.703", "H 1.261 -2.332 1.112", "H 1.532 1.066 2.223", "H -0.465 -2.820 -2.562", "H -0.856 -2.910 -1.058", "H 0.458 2.639 1.010", "H 0.047 3.681 -0.066", "H -1.658 2.718 1.321", "H -1.975 1.268 1.717"], "intermediate 1": ["C -1.981 -2.422 0.592", "C -1.127 -2.089 -0.644", "Si 0.227 -0.828 -0.276", "O -0.772 0.609 -0.554", "O 1.276 -0.377 -1.539", "O 0.474 -0.248 1.306", "F 1.392 -2.142 0.129", "O 2.590 2.055 -1.031", "O 1.477 2.320 1.568", "O -0.932 3.105 0.391", "H -2.779 -3.147 0.359", "H -2.466 -1.521 1.002", "H -1.370 -2.856 1.400", "H -0.677 -3.013 -1.042", "H -1.781 -1.692 -1.441", "H -1.168 0.615 -1.436", "H 1.993 -1.019 -1.654", "H 1.043 -0.846 1.812", "H 2.132 1.219 -1.271", "H 2.283 2.223 -0.113", "H 0.679 2.799 1.250", "H 1.173 1.382 1.545", "H -0.802 3.692 -0.369", "H -0.882 2.180 0.014"], "saddle 2": ["C 0.539 0.831 2.490", "C -0.871 0.377 2.083", "Si -1.279 -0.572 -0.156", "O 0.037 -1.562 0.106", "O -2.742 -1.117 0.398", "O -1.053 1.028 -0.461", "F -1.522 -1.116 -1.713", "O 1.335 1.872 -1.413", "O 0.534 -1.316 -3.678", "O 2.246 -0.757 -1.509", "H 0.702 0.863 3.585", "H 0.766 1.842 2.106", "H 1.316 0.163 2.077", "H -1.636 1.045 2.527", "H -1.078 -0.617 2.521", "H 0.400 -1.534 1.003", "H -2.935 -0.910 1.323", "H -0.964 1.010 0.681", "H 1.198 2.224 -2.305", "H 0.430 1.595 -1.105", "H 1.243 -1.146 -3.017", "H -0.273 -1.275 -3.134", "H 2.041 0.207 -1.496", "H 1.567 -1.135 -0.911"], "the products' complex": ["C 1.205 -1.308 1.818", "C 0.168 -0.194 1.955", "Si -0.901 -0.873 -1.800", "O -1.595 -1.990 -0.790", "O 0.712 -1.152 -1.905", "O -1.322 0.621 -1.529", "F -1.464 -1.426 -3.228", "O -3.019 1.138 0.447", "O 0.366 2.529 -0.982", "O 2.400 0.746 -0.954", "H 2.227 -0.900 1.746", "H 1.027 -1.913 0.914", "H 1.183 -1.990 2.684", "H 0.337 0.407 2.864", "H -0.855 -0.602 2.017", "H -1.492 -1.836 0.160", "H 1.335 -0.469 -1.544", "H 0.198 0.491 1.094", "H -2.573 0.818 1.245", "H -2.380 0.926 -0.295", "H 0.395 3.128 -1.743", "H -0.304 1.811 -1.229", "H 2.617 0.555 -0.029", "H 1.736 1.485 -0.916"]}, "run_times": ["search by a learned potential (OrbMol-v2) plus a model of solvation (24 atoms): 817 s on 32 vCPUs (AMD EPYC).", "convergence of saddles, with the descents to their ends, by B3LYP-D4 in C-PCM water, in PySCF, 6 runs (24 atoms): 337 to 818 s each on 8 vCPUs (AMD EPYC, Intel Xeon).", "relaxation of the lowest candidates by B3LYP-D4 in C-PCM water, in PySCF, 3 runs (24 atoms): 282 to 378 s each on 8 vCPUs (AMD EPYC).", "vibrations by B3LYP-D4 in C-PCM water, in PySCF, 5 runs (24 atoms): 349 to 552 s each on 16 vCPUs (AMD EPYC, Intel Xeon).", "def2-TZVPD single points in PySCF, in four functionals in SMD water, and in ωB97M-V also in C-PCM and a vacuum, 12 runs (2 to 24 atoms): 11 to 842 s each on 4 vCPUs (AMD EPYC, Intel Xeon).", "search by a learned potential (OrbMol-v2) plus a model of solvation, 2 runs (10 to 14 atoms): 41 to 170 s each on 16 vCPUs (AMD EPYC, Intel Xeon).", "relaxation of the lowest candidates by B3LYP-D4 in C-PCM water, in PySCF, 5 runs (2 to 14 atoms): 12 to 283 s each on 4 vCPUs (AMD EPYC, Intel Xeon).", "vibrations by B3LYP-D4 in C-PCM water, in PySCF, 5 runs (2 to 14 atoms): 7 to 246 s each on 4 vCPUs (AMD EPYC, Intel Xeon).", "search by a learned potential (OrbMol-v2) plus a model of solvation, 3 runs (2 to 8 atoms): 11 to 142 s each on 4 vCPUs (AMD EPYC)."]}